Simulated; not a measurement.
{"formula": "SbAs3Se6", "space_group": "P2_1/m", "property": "point defect", "of": {"defect": "Se vacancy", "site": ["Se", "2e", 0.984, 0.25, 0.6312]}, "method": {"name": "DD-RSH-CAM supercell at one k-point, with the atoms held where r²SCAN+rVV10 left them after a search in PBEsol, and corrected for its size", "program": "VASP 6.6.1, with our DFT code for the band gap and the permittivities, and pydefect 0.10.1 for the correction", "known_error": "Seven anion vacancies' levels were 0.2 eV from measured ones on average."}, "notes": ["The remaining notes are on the crystal's structure and ground state.", "Without spin–orbit coupling, a narrow gap in r²SCAN+rVV10 of a compound of Sb, Te, Hg or Tl can be too wide as well as too narrow."], "caution": "Some of these results are doubtful; see the notes after them.", "values": {"host_band_gap_eV": 0.88, "stable_charges": null, "transition_levels": [{"charges": "+2/0", "above_valence_band_eV": null, "below_conduction_band_eV": null}]}, "structure": {"cell": {"a": 11.642, "b": 3.809, "c": 12.126, "beta": 107.32}, "sites": [["Sb", "2e", 0.1679, 0.25, 0.4781], ["As", "2e", 0.3645, 0.25, 0.947], ["As", "2e", 0.5882, 0.25, 0.6299], ["As", "2e", 0.9143, 0.25, 0.1488], ["Se", "2e", 0.14, 0.25, 0.9928], ["Se", "2e", 0.2532, 0.25, 0.2959], ["Se", "2e", 0.5602, 0.25, 0.8944], ["Se", "2e", 0.6041, 0.25, 0.437], ["Se", "2e", 0.7385, 0.25, 0.2149], ["Se", "2e", 0.984, 0.25, 0.6312]], "relaxed_in": "r²SCAN+rVV10", "starting_structure": "a calculated one from the Alexandria database"}, "ground_state": {"method": "r²SCAN+rVV10", "program": "our DFT code", "energy_above_hull_meV_per_atom": 27, "magnetic_order": "none"}, "notes_on_the_results": {"notes": ["Charges from +2 to 0 were calculated, in a supercell of 60 atoms whose images lie 11.4 Å apart. There, at one mean-value k-point, away from Γ, VASP relaxed nine defect structures with PBEsol, and then, with r²SCAN+rVV10, the best at each charge that the defect held. A relaxation stops, often at its first step in the second functional, once it is predicted to gain under 4 meV more in the first or 8 meV in the second, and that gain is counted. One that runs out of steps may have up to 50 meV left. The size correction (after Kumagai and Oba) uses a static permittivity of 16 to 118 by axis. Of three sites it is on the one that is lowest at a charge of +2, by 0.02 and 0.02 eV in PBEsol. Its other charges were started only there, and on another site its levels may differ. Of the six sites that Se has, only three were calculated.", "VASP then ran DD-RSH-CAM on three of the defect's structures and on the perfect cell, with the atoms held. Those are the states that were stable in r²SCAN or might become so, and the hybrid hasn't tested any other charge. The valence-band top is the perfect cell's highest level, moved by r²SCAN's step from its k-point to the true top, and the gap of 0.9 eV is DD-RSH-CAM's by our DFT code. These values leave out spin–orbit coupling, which narrows the ground state's gap by 0.02 eV. DD-RSH-CAM's share of exact exchange falls from 100% at short range to 6% at long range, which is the inverse of the crystal's electronic permittivity, and is half way between at 0.4 Å.", "As the Fermi level rises through the gap, the defect's charge seems to go from +2 to 0. (+2/0) isn't settled: at a charge of +1, not every starting structure settled in the search for a distortion that traps its electron. Whatever that state's energy, the charges +2 and 0 cross 0.68 eV above the valence-band top and 0.20 eV below the conduction-band bottom. The charge of 0 may not be stable at all, since the state at a charge of +1 may lie lower. No negative state was found to be stable in the gap.", "Counting from the valence-band top, the study from r²SCAN+rVV10's energies, in HSE06's gap of 0.9 eV, has (+2/0) at 0.53 eV. That puts (+2/0) 0.41 eV below HSE06's conduction-band bottom.", "At a charge of +2, its 3 nearest Sb (at first 2.67 to 3.22 Å away) move by up to 0.4 Å outwards, and its 2 nearest As (at first 3.20 Å away) move by under 0.05 Å on average. At a charge of 0, its 3 nearest Sb (at first 2.67 to 3.22 Å away) move by up to 0.1 Å outwards and 0.1 Å inwards, and its 2 nearest As (at first 3.20 Å away) move about 0.05 Å inwards.", "No run was made at a negative charge, since the search stops where PBEsol shows no level of the defect's own for more electrons, so such a state isn't ruled out. Not every starting structure settled in the search for a distortion that traps an electron at a charge of +2, so a lower state at a charge of +1 may have been missed.", "These further numbers aren't settled. By DD-RSH-CAM's own states, at +2, +1 and 0, (+2/+1) lies 0.09 eV inside the conduction band.", "The study in r²SCAN has these doubts, which the hybrid hasn't tested. A separate search, for the crystal's doping limits, found this defect lower, with a formation energy at the valence-band top of 1.96 eV at a charge of −1 and 2.53 eV at −2, though perhaps on another site. So a stable charge or a level may be missing or wrong here."]}, "run_times": {"this_property": ["Our DFT code, r²SCAN DFPT permittivity and Born charges with their ground state (20 atoms, 72 k-points, further k-points of its own for the field's response): 14 s on one H100 GPU.", "Our DFT code, RPA@r²SCAN dielectric matrix at one q-point with its ground state (20 atoms, 2 k-points, 2,141 empty bands, 100 eV screening cutoff): 77 s on 16 vCPUs (AMD EPYC).", "Our DFT code, DD-RSH-CAM single point (20 atoms, 36 k-points): 30 min on 32 vCPUs (AMD EPYC).", "Our DFT code, DD-RSH-CAM's screened stand-in single point with band energies (20 atoms, 36 k-points, bands at 5 k-points): 2.0 h on 32 vCPUs (AMD EPYC).", "Our DFT code, r²SCAN single point (20 atoms, 18 k-points): 13 s on 4 vCPUs (AMD EPYC).", "Our DFT code, r²SCAN single point (20 atoms, 72 k-points): 13 s on 16 vCPUs (AMD EPYC).", "Our DFT code, r²SCAN single point with band energies, 3 runs (20 atoms, 48 k-points): from 11 s (bands at 24 k-points) to 31 s (bands at 92 k-points) on 16 vCPUs (AMD EPYC), summing to 55 s.", "Our DFT code, r²SCAN single point with band energies (20 atoms, 42 k-points, bands at 4 k-points): 30 s on 4 vCPUs (AMD EPYC).", "Our DFT code, HSE06 single point with band energies (20 atoms, 36 k-points, bands at 5 k-points): 81 min on 32 vCPUs (AMD EPYC).", "Our DFT code, r²SCAN DFPT Γ-point phonons, permittivity and Born charges with their ground state (20 atoms, 72 k-points, further k-points of its own for the field's response): 9.3 min on 16 vCPUs (AMD EPYC).", "Our DFT code, r²SCAN DFPT Γ-point phonons with their ground state (20 atoms, 320 k-points): 11 min on 16 vCPUs (AMD EPYC).", "pydefect, finite-size charge corrections, 10 runs: 2 to 4 s each on 4 vCPUs (AMD EPYC), summing to 30 s.", "Its runs, timed or not, include those on the perfect crystal, and the semilocal search for the defect's structures."]}}